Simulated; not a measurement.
{"formula": "PtTe5", "space_group": "Cmmm", "property": "optical response and colour of a metal", "method": {"name": "r²SCAN+rVV10", "program": "dft", "known_error": "In our tests on 21 metals, its reflectance near 633 nm missed the measured one by 4 percentage points in the median, but by 19 to 28 in copper, TiN and AuAl₂, and in an earlier test by 38 in VN."}, "notes": ["The spectrum is that of independent particles, without local fields or spin–orbit coupling. The free electrons' damping isn't calculated, but taken as 0.1 eV. The transitions between bands are smeared by 0.1 eV, and their lifetimes, which would smooth peaks and dips, are left out.", "A reflectance is a flat surface's at normal incidence, and the colour is that of its mirror reflection in daylight. They and ε are means over polarisations. The film is free-standing and has that mean ε, and the sunlight is AM1.5G. The sphere is far smaller than the wavelength, and a value for a range is a mean over photon energy.", "The lowest plasmon is taken as the first energy at which ε₁ rises through zero with an ε₂ under 2, or under 5 if that zero is sharp. The strongest peak of energy loss can lie far higher."], "caution": "Some of these results are doubtful; see the notes after them.", "values": {"unscreened_plasma_energy_of_free_electrons_eV": 5.96, "least_unscreened_plasma_energy_over_polarisations_eV": 0.9, "polarisation_of_plasmon_and_onset": "along c", "lowest_plasmon_eV": 6.15, "interband_onset_eV": null, "reflectance_percent": {"450 nm": 69, "550 nm": 75, "633 nm": 73, "650 nm": 72}, "permittivity_at_633_nm": {"ε1": -8.8, "ε2": 26}, "interband_ε2": {"0.5 eV": 6.8, "0.75 eV": 13, "1 eV": 35, "1.25 eV": 32, "1.5 eV": 34, "2 eV": 26, "3 eV": 8.7, "5 eV": 5.3}, "plasmonic_quality_−ε1/ε2_at_633_nm": 0.34, "colour_CIELAB": {"L*": 89, "a*": -2, "b*": 4, "C*": 5}, "sunlight_absorbed_by_an_opaque_piece_percent": 28, "daylight_through_a_10_nm_film_percent": 18, "width_of_hyperbolic_range_eV": 0.77, "absorption_of_a_small_sphere_in_water_um2_per_um3": {"400 to 700 nm": 13, "700 to 1350 nm": 1.9}, "mean_interband_ε2_from_800_to_2500_nm": 25}, "structure": {"cell": {"a": 4.025, "b": 14.781, "c": 6.042}, "sites": [["Pt", "2a", 0, 0, 0], ["Te", "2d", 0, 0, 0.5], ["Te", "4i", 0, 0.3802, 0], ["Te", "4j", 0, 0.35, 0.5]], "relaxed_in": "r²SCAN+rVV10", "starting_structure": "a calculated one from the Alexandria database"}, "ground_state": {"method": "r²SCAN+rVV10", "program": "dft", "energy_above_hull_meV_per_atom": 80, "magnetic_order": "none"}, "notes_on_the_results": {"notes": ["The free electrons' plasma energy is 5.96 eV (1.0 along a, 0.9 along b and 10.2 along c). The plasmon is given for light polarised along c, where the crystal conducts best. With the transitions between bands, the lowest plasmon lies at 6.15 eV, where that polarisation's ε₁ rises through zero and ε₂, with the free electrons' part, is 1.9. By axis, the lowest plasmons are: 4.46 eV (a zero at 0.12 eV is too damped) along a, none under 8 eV (a zero at 4.38 eV is too damped) along b and 6.15 eV along c.", "Up to 8 eV, the mean ε₂ of the transitions between bands has local peaks of 43 at 1.1 eV, 38 at 1.6 eV and 5.6 at 4.8 eV. For light polarised along c, the ε₂ of the transitions between bands is already over 1 at 0.3 eV, the lowest energy that is looked at, so no onset is given. A clear window, in which it stays under 1 just above the plasmon, is looked for only where the plasmon lies under 5 eV.", "At 633 nm, by axis, ε is 6.6 + 30i along a, −9.4 + 43i along b and −24 + 5.3i along c. Depending on the polarisation, it reflects 57% along a, 69% along b and 92% along c, a contrast of 34 points by the unrounded values.", "The absorption of a small sphere of it in water has no strong, clear peak between 0.5 and 5 eV, but rises to 98 μm² per μm³ by 5 eV. The sphere's plasmon needs ε₁ near −3.5 and a small ε₂.", "From 0.3 eV, the lowest energy that is looked at, to 1.07 eV the crystal is hyperbolic: ε₁ is negative for one polarisation and positive for another, and in both larger in size than ε₂. The loss matters least at 0.71 eV, where ε is 56 + 12i along a, 46 + 12i along b and −195 + 42i along c. Its upper end is set by the positive ε₁, and just beyond it ε is 45 + 48i along b.", "Local fields would change ε most for light polarised perpendicular to its layers. Its free electrons move almost only along one direction. Such a metal often opens a gap by a Peierls distortion, which needs a larger cell or less symmetry than the relaxation allows.", "The remaining notes are on the crystal's structure and ground state.", "Another structure of this formula, one from Alexandria in space group P2/m, lies 42 meV per atom below the crystal."]}, "run_times": {"this_property": ["r²SCAN+rVV10 single point with independent-particle optics (6 atoms, 360 k-points, 180-point k-mesh for the optics, 104 bands, k·p interpolation between the k-points): 91 s on 4 vCPUs (AMD EPYC)."]}}